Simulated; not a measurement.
{"formula": "SrS", "space_group": "Fm-3m", "property": "the optical frequencies, with the atoms that move in each", "method": {"name": "lattice dynamics at Γ, starting from the crystal as relaxed in PBE", "program": "our DFT code", "run_in": "PBE", "as_run": ["Our DFT code calculated the vibrations at Γ by perturbation theory in PBE, for the relaxed crystal."], "in_general": "The harmonic frequencies at the zone centre of the primitive cell are calculated in the ground state's own method and magnetic order, for a metal or an insulator. They leave out the longitudinal shift, anharmonicity and the rest of the zone, so they can't show that a crystal is stable. Against 15 or more crystals' measurements, r²SCAN's and HSE06's highest frequency was typically 2 or 3% off, more if soft. Our DFT code gives the force constants, or VASP the forces on displaced atoms, from which our own scripts take them. The scripts impose the crystal's symmetry and the acoustic sum rule, and find the modes."}, "notes": ["Our DFT code calculated the vibrations at Γ by perturbation theory in PBE, for the relaxed crystal."], "values": {"lowest_optical_vibration_at_Γ_in_cm⁻¹": 172, "highest_vibration_at_Γ_without_the_longitudinal_shift_in_cm⁻¹": 172}, "structure": {"cell": {"a": 6.057}, "sites": [["Sr", "4a", 0, 0, 0], ["S", "4b", 0.5, 0.5, 0.5]], "relaxed_in": "PBE", "starting_structure": "a measured one from the Crystallography Open Database"}, "notes_on_the_results": {"notes": ["Optical vibrations at Γ in cm⁻¹: 172 (×3). Its kinetic energy is 73% S and 27% Sr. In a polar crystal these are the transverse frequencies.", "Each element's frequency in cm⁻¹, if one of its atoms moved in every primitive cell, all in step, with the other atoms held, as a root mean square over sites and directions: Sr 89 and S 148. The root mean square of all the frequencies at Γ, with the three acoustic ones as zero, is 122 cm⁻¹."]}, "run_times": {"this_calculation": ["Our DFT code, PBE DFPT Γ-point phonons with their ground state (2 atoms, 7×7×7 k-mesh): 2 s on 4 vCPUs (AMD EPYC)."]}}